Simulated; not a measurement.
{"formula": "Cs3V2Br9", "space_group": "P6_3/mmc", "property": "refractive index and optical absorption", "method": {"name": "r²SCAN+U+rVV10 by independent particles, moved to HSE06's gap, without excitons, local fields, phonons or spin–orbit coupling", "program": "dft", "known_error": "We have no test on magnets, and in our tests on 54 other crystals with direct gaps over 1.2 eV, it missed the refractive index measured below the gap by 3% on average."}, "notes": ["HSE06 can hold up moments and open a false gap in a compound that is really a metal, as many with one d electron or a mixed valence are.", "The onsets share the error of HSE06's gap. In our tests on 44 magnetic insulators of 3d metals, HSE06 missed the measured gap, mostly an edge of absorption, by 0.7 eV on average, and was usually too wide.", "Coordinates of k are in the reciprocal axes of the conventional cell.", "The remaining notes are on the crystal's structure and ground state.", "In our tests on five chlorides and bromides, the gap in r²SCAN with a U was up to 1.5 eV too narrow.", "r²SCAN+U+rVV10 can choose the wrong magnetic order, or give one to a crystal that really has none."], "caution": "Some of these results are doubtful; see the notes after them.", "structure": {"cell": {"a": 7.525, "c": 18.605}, "sites": [["Cs", "2b", 0, 0, 0.25], ["Cs", "4f", "1/3", "2/3", 0.0784], ["V", "4f", "1/3", "2/3", 0.6571], ["Br", "6h", 0.511, 0.022, 0.25], ["Br", "12k", 0.1718, 0.3436, 0.5882]], "relaxed_in": "r²SCAN+U+rVV10 (U = 1 eV on V)", "starting_structure": "a guess, made by putting other elements into another crystal's structure, and relaxing or resizing it with learned potentials"}, "values": {"refractive_index_at_long_wavelengths": 1.89, "electronic_permittivity": 3.59, "refractive_index_at_589_nm": 1.97, "refractive_index_at_589_nm_by_polarisation": {"across c": 1.97, "along c": 1.98}, "birefringence_at_long_wavelengths": 0.008, "birefringence_at_589_nm": 0.013, "abbe_number": null, "onset_of_direct_absorption_at_1_per_μm_eV": 2.53, "onset_above_band_gap_eV": 0.28, "onset_of_direct_absorption_at_10_per_μm_eV": 3.37, "direct_absorption_at_589_nm_per_μm": 0, "efficiency_of_an_ideal_solar_cell_0.5_μm_thick_by_direct_absorption_percent": 9.9}, "ground_state": {"method": "r²SCAN+U+rVV10", "program": "dft", "energy_above_hull_meV_per_atom": 0, "magnetic_order": "ferromagnetic", "kind_of_order_is_decided_in_this_method": false}, "notes_on_the_results": {"notes": ["Every transition is moved up by 1.22 eV, which makes the least direct gap 2.43 eV, as in HSE06. The band gap in HSE06 is 2.25 eV, and without phonons nothing is absorbed between the two.", "The transition across r²SCAN+U+rVV10's least direct gap, at a point near k = (0.22, 0, 0), is forbidden or nearly so: its Kane energy 2|p|²/m is under 0.01 eV. The first transition at that point whose mean Kane energy is 1 eV or more lies 2.48 eV higher.", "Some polarisation reaches 1 per μm at 2.50 eV, and at 2.62 eV all of them do, a spread of 0.12 eV. By axis, it is first reached at 2.50 eV across c and 2.62 eV along c. In between, the strongest absorption falls back to 0.87 per μm, at 2.60 eV.", "Up to 9 eV, the mean ε₂, smoothed by 0.1 eV, has peaks of 0.99 at 3.4 eV, 2.3 at 5.0 eV and 3.6 at 6.1 eV.", "The mean index rises by 0.0918 from 656 to 486 nm, for an Abbe number of 10.6, which doesn't count, since the crystal absorbs at or near those wavelengths.", "Sunlight (AM1.5G) offers 9.8 mA/cm² above the band gap of 2.25 eV, of which a film 500 nm thick on a mirror, with no reflection at its front, absorbs 5.6 by direct transitions. With only the radiative loss of a perfect absorber with that gap, a film's efficiency would be 9.9%. That is as uncertain as the absorption near the edge.", "The shift exceeds the gap that it corrects, so the strength of the absorption near the edge is uncertain. Where that absorption is strong, the index is uncertain too, even at long wavelengths. In a magnet one shift for all transitions is crude, and those within an ion's own shell, which colour many such crystals, are missing.", "The remaining notes are on the crystal's structure and ground state.", "The magnetic order is undecided, since the lowest states are too close to rank with confidence.", "The gap depends on the order: in r²SCAN+U+rVV10 and on the same k-points, another state, with opposed spins and no net moment, has a gap that is 0.17 eV wider."]}, "run_times": {"this_property": ["HSE06 single point with band energies (28 atoms, 18 k-points, bands at 3 k-points, spin-polarised): 80 s on 32 vCPUs (Intel Xeon).", "r²SCAN+U+rVV10 single point with independent-particle optics (28 atoms, 72 k-points, 297 bands, k·p interpolation between the k-points, spin-polarised): 71 s on 16 vCPUs (AMD EPYC).", "r²SCAN+U+rVV10 single point with independent-particle optics (28 atoms, 72 k-points, 1 k-point for the optics, 66 empty bands, spin-polarised): 2.0 min on 16 vCPUs (Intel Xeon).", "Together these used 94 vCPU-minutes."]}}